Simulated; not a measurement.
{"material": "amorphous Y₇₆Al₁₆Si₈ oxide", "family": "amorphous high-κ oxides", "design": {"base": "Y", "second": "Al", "second_percent": 16, "third": "Si", "third_percent": 8, "fourth": null, "fourth_percent": 0, "nitrogen": 0}, "nominal_atomic_percent": {"Al": 6.3, "O": 60.63, "Si": 3.15, "Y": 29.92}, "method": "One cell of this glass, which learned potentials quenched from the melt and DFT then relaxed. One cell's values scatter about the glass's. Springs kept the hot anions from pairing. So fast a quench leaves more disorder than a real glass has, and the composition may really crystallise or unmix. VASP then calculated the cells in r²SCAN+rVV10 at one k-point, without spin. A cell counts as relaxed if no force is over 0.15 eV/Å. A learned potential proposes how the ions follow a strain or a field, and directions in which it slides are pinned. That can leave one cell's modulus a fifth too high. The moduli are Voigt's averages, an upper bound. Neighbours are counted within 1.32 times the cation's usual distance to its three nearest anions, and their means are over the cations. The mean bond length averages each kind of bond's median. The formation energy is from the elements' crystals and molecules, whose runs had their own cutoff and k-meshes, with no correction. The electrons' responses are plain r²SCAN's. The spectrum is of independent electrons on a finer mesh, with the empty bands raised by HSE06's shift. Tauc's line is fitted where α is 30,000 to 200,000 per cm, and no gap is given where it ends well below the cells' lowest transitions. The index is at 633 nm, from ε∞ in a finite field, with that spectrum's dispersion.", "check_against_measurements": {"summary": "Against measurements on dense films and bulk glasses of oxides and oxynitrides, this method's mean error, and its root-mean-square error in a change, were: density 1% low and 5% (45 cases); Young's modulus 18% low and 21% (29 cases); index 1% high and 3% (34 cases); dielectric constant κ 3% low and 37% (76 cases); Tauc gap 13% low and 23% (31 cases, and 1 with no value). Over amorphous materials of all sorts, they were 1% high and 2% for 50 bond lengths, and 1% high and 13% for 53 coordination numbers. No formation energy or thermal conductivity was compared.", "properties": {"density": {"bar": "met", "least_change_taken_as_resolved": "12%"}, "Young's modulus": {"bar": "missed, with an error in a change of 21% (23% among films), against a bar of 11% and 64% for predicting no change", "least_change_taken_as_resolved": "26%"}, "refractive index": {"bar": "missed, with an error in a change of 4.1% among films, against a bar of 3.5% and 19% for predicting no change", "least_change_taken_as_resolved": "7%"}, "dielectric constant κ": {"bar": "missed, with an error in a change of 37% (45% among films), against a bar of 15% and 90% for predicting no change", "least_change_taken_as_resolved": "57%"}, "Tauc gap": {"bar": "missed, with an error in a change of 23%, against a bar of 9% and 39% for predicting no change", "least_change_taken_as_resolved": "26%"}, "mean bond length": {"bar": "missed, with an error in a change of 2.7% among films, against a bar of 2% and 22% for predicting no change", "least_change_taken_as_resolved": "4%"}, "mean coordination number": {"bar": "missed, with an error in a change of 13% (15% among films), against a bar of 10% and 69% for predicting no change", "least_change_taken_as_resolved": "17%"}}}, "atoms_in_the_cell": {"Al": 7, "O": 60, "Si": 3, "Y": 29}, "density_g_per_cm3": 4.677, "youngs_modulus_gpa": 109.229, "mean_coordination": 5.821, "mean_bond_length_angstrom": 2.197, "formation_energy_ev_per_atom": -3.679, "static_dielectric_constant": 15.128, "refractive_index": 1.9, "tauc_gap_ev": 5.553, "bulk_modulus_gpa": 89.461, "shear_modulus_gpa": 42.124, "electronic_dielectric_constant": 3.523, "hse06_gap_between_levels_at_gamma_ev": 5.406, "failures": [], "structure_from_the_learned_potential": {"cubic_cell_side_angstrom": 11.063, "positions_angstrom": {"Al": [[4.617, 8.302, 7.274], [4.479, 1.092, 8.724], [1.625, 10.134, 0.659], [10.142, 9.826, 9.734], [10.305, 8.749, 1.197], [11.042, 4.171, 0.673], [6.268, 1.197, 3.14]], "O": [[6.133, 2.849, 2.622], [4.79, 7.412, 2.759], [8.318, 0.149, 5.79], [8.95, 8.49, 2.229], [7.858, 0.642, 2.59], [5.669, 2.065, 7.672], [8.041, 2.581, 0.193], [2.039, 0.71, 0.987], [5.248, 5.025, 4.826], [4.424, 9.009, 5.611], [9.742, 5.197, 1.253], [10.721, 0.212, 4.211], [9.464, 5.458, 5.646], [7.887, 6.12, 3.302], [2.465, 8.169, 3.571], [11.005, 2.524, 1.144], [3.919, 3.447, 0.981], [7.898, 7.956, 6.417], [10.575, 4.138, 9.917], [8.107, 3.57, 4.255], [8.648, 2.392, 8.434], [5.796, 1.152, 10.146], [3.339, 8.409, 8.425], [7.177, 4.353, 7.066], [6.143, 7.165, 9.777], [5.135, 6.705, 6.766], [2.036, 6.237, 5.999], [9.675, 2.85, 6.058], [1.38, 5.22, 0.389], [3.424, 2.45, 9.438], [5.924, 9.298, 7.987], [0.7, 9.708, 6.555], [2.845, 5.132, 8.31], [0.36, 1.071, 8.519], [5.191, 0.328, 2.025], [0.716, 6.869, 8.273], [3.708, 10.828, 9.793], [0.303, 7.376, 1.422], [5.756, 0.999, 4.838], [9.15, 6.432, 8.583], [3.287, 0.668, 7.398], [10.745, 4.165, 3.83], [10.319, 8.229, 4.567], [2.669, 5.433, 3.381], [6.566, 5.578, 0.839], [9.195, 10.999, 10.599], [6.696, 9.279, 3.77], [6.372, 9.246, 0.468], [1.225, 1.87, 5.813], [0.806, 9.766, 10.171], [0.246, 10.051, 1.824], [9.541, 9.465, 8.155], [5.392, 4.661, 9.62], [2.71, 2.646, 3.579], [4.108, 6.412, 0.052], [3.348, 3.365, 6.231], [9.626, 8.371, 10.639], [0.662, 4.434, 7.17], [2.638, 10.958, 3.825], [3.025, 9.071, 0.943]], "Si": [[5.623, 5.927, 10.637], [9.535, 3.967, 4.887], [1.606, 5.771, 7.488]], "Y": [[10.208, 7.884, 6.729], [3.845, 6.844, 4.762], [10.005, 6.528, 3.145], [7.733, 8.127, 8.692], [10.696, 6.463, 10.258], [3.464, 1.298, 5.291], [10.004, 1.915, 10.207], [6.846, 7.69, 2.072], [8.889, 10.179, 3.703], [7.85, 4.027, 1.942], [0.995, 1.361, 2.78], [3.973, 1.371, 0.475], [1.071, 9.512, 4.397], [10.49, 0.672, 6.441], [2.519, 6.941, 1.738], [6.826, 2.926, 9.469], [6.578, 9.82, 5.865], [4.558, 8.853, 10.309], [4.265, 9.586, 3.094], [7.355, 2.2, 6.162], [3.137, 4.455, 10.398], [4.337, 4.003, 3.001], [9.494, 4.381, 7.831], [1.866, 2.557, 7.815], [1.658, 4.11, 4.925], [7.188, 5.978, 5.451], [7.233, 0.192, 0.518], [2.022, 10.14, 8.306], [4.862, 4.54, 7.194]]}}, "structure_relaxed_by_dft": {"cubic_cell_side_angstrom": 11.061, "positions_angstrom": {"Al": [[4.608, 8.307, 7.276], [4.474, 1.09, 8.72], [1.628, 10.138, 0.657], [10.131, 9.815, 9.741], [10.31, 8.75, 1.208], [11.035, 4.162, 0.663], [6.267, 1.205, 3.145]], "O": [[6.126, 2.85, 2.61], [4.797, 7.394, 2.763], [8.326, 0.142, 5.791], [8.95, 8.495, 2.235], [7.854, 0.643, 2.603], [5.663, 2.063, 7.671], [8.039, 2.577, 0.187], [2.044, 0.717, 0.981], [5.24, 5.022, 4.839], [4.407, 9.017, 5.619], [9.732, 5.199, 1.229], [10.725, 0.202, 4.211], [9.459, 5.453, 5.644], [7.893, 6.114, 3.3], [2.476, 8.172, 3.561], [10.996, 2.519, 1.145], [3.91, 3.458, 0.969], [7.901, 7.963, 6.413], [10.581, 4.122, 9.904], [8.094, 3.561, 4.261], [8.644, 2.382, 8.427], [5.798, 1.138, 10.137], [3.332, 8.402, 8.432], [7.182, 4.35, 7.066], [6.164, 7.176, 9.813], [5.158, 6.717, 6.772], [2.019, 6.259, 5.995], [9.676, 2.844, 6.058], [1.369, 5.222, 0.385], [3.427, 2.458, 9.426], [5.911, 9.305, 7.992], [0.696, 9.704, 6.555], [2.848, 5.136, 8.299], [0.365, 1.066, 8.51], [5.187, 0.338, 2.034], [0.701, 6.863, 8.285], [3.696, 10.829, 9.792], [0.306, 7.377, 1.433], [5.768, 0.998, 4.843], [9.136, 6.421, 8.59], [3.278, 0.672, 7.393], [10.737, 4.163, 3.82], [10.332, 8.212, 4.564], [2.665, 5.439, 3.381], [6.559, 5.551, 0.852], [9.187, 10.996, 10.596], [6.693, 9.266, 3.779], [6.343, 9.262, 0.501], [1.232, 1.872, 5.788], [0.798, 9.763, 10.176], [0.259, 10.047, 1.829], [9.539, 9.448, 8.162], [5.394, 4.665, 9.611], [2.73, 2.654, 3.57], [4.108, 6.404, 0.058], [3.343, 3.37, 6.227], [9.617, 8.371, 10.655], [0.665, 4.434, 7.156], [2.644, 10.96, 3.813], [3.027, 9.074, 0.941]], "Si": [[5.624, 5.921, 10.642], [9.529, 3.961, 4.885], [1.6, 5.777, 7.487]], "Y": [[10.214, 7.88, 6.728], [3.839, 6.854, 4.766], [10.012, 6.52, 3.143], [7.728, 8.125, 8.675], [10.673, 6.459, 10.27], [3.472, 1.304, 5.283], [10.005, 1.905, 10.191], [6.85, 7.683, 2.069], [8.889, 10.173, 3.71], [7.86, 4.011, 1.942], [1.005, 1.358, 2.783], [3.979, 1.381, 0.48], [1.082, 9.507, 4.401], [10.501, 0.672, 6.43], [2.524, 6.939, 1.736], [6.822, 2.923, 9.468], [6.568, 9.831, 5.868], [4.556, 8.853, 10.308], [4.268, 9.582, 3.067], [7.361, 2.193, 6.173], [3.124, 4.462, 10.386], [4.35, 4.033, 2.979], [9.494, 4.381, 7.824], [1.869, 2.557, 7.802], [1.664, 4.111, 4.914], [7.184, 5.981, 5.448], [7.235, 0.195, 0.525], [2.016, 10.142, 8.31], [4.865, 4.54, 7.192]]}}, "run_times": ["melt and quench on the learned potential PET-MAD-S 1.6 (with VASP's single points, to correct its pressure), 6 runs (99 to 102 atoms): 6,520 to 7,647 s each on 4 vCPUs (AMD EPYC).", "r²SCAN+rVV10 relaxation in VASP, 6 runs (99 to 102 atoms): 320 to 2,005 s each on 16 vCPUs (AMD EPYC).", "r²SCAN response to a field in VASP, 4 runs (99 atoms): 2,064 to 2,628 s each on 16 vCPUs (AMD EPYC).", "r²SCAN+rVV10 force constants in VASP, 4 runs (99 atoms): 534 to 744 s each on 16 vCPUs (AMD EPYC).", "r²SCAN+rVV10 elastic constants in VASP, 6 runs (99 to 102 atoms): 775 to 1,832 s each on 16 vCPUs (AMD EPYC).", "HSE06 levels in VASP, 4 runs (99 atoms): 377 to 433 s each on 16 vCPUs (AMD EPYC).", "r²SCAN optical spectrum in VASP, 4 runs (99 atoms): 606 to 1,075 s each on 16 vCPUs (AMD EPYC, Intel Xeon)."]}